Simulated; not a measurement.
{"formula": "KAlH4", "space_group": "Pnma", "property": "effective masses", "method": {"name": "r²SCAN without spin–orbit coupling or phonons, as the bare bands' conductivity masses, averaged over each edge's carriers at 300 K", "program": "The DFT code and BoltzTraP2 26.3.1", "known_error": "In our tests against HSE06 with spin–orbit coupling, r²SCAN's mean masses were 8% off for the electrons of 12 semiconductors and 13% off for the holes of nine, which were mostly too light."}, "notes": ["A carrier's mass is the harmonic mean over directions.", "The distance to the next band is the least at one k-point, among the states within 0.1 eV of the edge.", "Coordinates of k are in the reciprocal axes of the conventional cell.", "The remaining notes are on the crystal's structure and ground state.", "The gap in r²SCAN is typically 20 to 30% too narrow, by our tests."], "values": {"electron_mass_mₑ": 0.78, "electron_masses_by_direction_mₑ": {"along b": 0.66, "along c": 0.67, "along a": 1.1}, "electron_density_of_states_mass_mₑ": 0.79, "effective_density_of_conduction_states_at_300_K_per_cm3": 1.7e+19, "conduction_bottom_at": "Γ", "distance_to_the_next_conduction_band_eV": 0.2, "hole_mass_mₑ": 2.1, "hole_masses_by_direction_mₑ": {"along a": 1.9, "along c": 2.0, "along b": 2.5}, "hole_density_of_states_mass_mₑ": 5.2, "effective_density_of_valence_states_at_300_K_per_cm3": 3e+20, "valence_top_at": "near k = (0, 0.37, 0.41)", "distance_to_the_next_valence_band_eV": 0.0}, "structure": {"cell": {"a": 8.788, "b": 5.701, "c": 7.268}, "sites": [["K", "4c", 0.1769, 0.25, 0.1636], ["Al", "4c", 0.0687, 0.25, 0.6811], ["H", "4c", 0.2129, 0.25, 0.5417], ["H", "4c", 0.4076, 0.25, 0.9272], ["H", "8d", 0.0802, 0.0198, 0.8127]], "relaxed_in": "r²SCAN", "starting_structure": "a calculated one from the Materials Project"}, "ground_state": {"method": "r²SCAN", "program": "dft", "energy_above_hull_meV_per_atom": 0, "magnetic_order": "none"}, "notes_on_the_results": {"notes": ["The valence band comes within 0.02 eV of its top at Γ too."]}, "run_times": {"this_property": ["r²SCAN single point with band energies, 6 runs (24 atoms, 24 k-points): from 5 s (bands at 36 k-points) to 13 s (bands at 320 k-points) on 16 vCPUs (AMD EPYC), summing to 56 s.", "r²SCAN single point with band energies (24 atoms, 24 k-points, bands at 1 k-point): 7 s on 4 vCPUs (AMD EPYC).", "BoltzTraP2, band interpolation and Boltzmann transport (24 atoms, 10 bands, 505 irreducible k-points): 17 s on 4 vCPUs (AMD EPYC).", "Together these used 17 vCPU-minutes."]}}